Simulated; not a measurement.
{"material": "amorphous Co₅₅B₃₀P₉Sc₆", "nominal_atomic_percent": {"B": 30.0, "Co": 55.0, "P": 9.0, "Sc": 6.0}, "how_its_cells_were_made": "The learned potential PET-OMat-S 1.0 cooled 4 melts of about 100 atoms (starting temperature 2500 to 2600 K) at 68 to 71 K/ps, with its pressure corrected to DFT's, to 45% of their starting temperature, and then to 300 K in a few ps. VASP, in r²SCAN at one k-point, with collinear spin from a ferromagnetic start, then relaxed each glass's atoms and volume at 0 K. So fast a quench leaves more disorder than a real glass has, and the composition may really crystallise or unmix.", "cell": "Number 1 of 4. One cell's values scatter about the glass's.", "atoms_in_the_cell": {"B": 30, "Co": 55, "P": 9, "Sc": 6}, "structure": {"method": "A learned potential's quench, relaxed in r²SCAN by VASP.", "cubic_cell_side_angstrom": 9.938, "positions_angstrom": {"B": [[8.46, 1.97, 3.55], [0.12, 7.94, 7.27], [5.09, 6.21, 1.08], [7.57, 4.52, 0.87], [2.1, 9.57, 5.9], [0.95, 1.21, 6.7], [3.2, 8.16, 5.11], [7.33, 6.35, 7.89], [2.31, 5.01, 2.88], [3.49, 7.52, 8.68], [1.99, 1.77, 0.61], [7.08, 7.61, 9.09], [8.44, 7.97, 4.74], [9.77, 0.65, 3.85], [4.26, 8.93, 1.42], [0.29, 5.18, 2.56], [3.01, 1.63, 3.46], [5.0, 2.78, 5.34], [5.44, 6.53, 3.9], [9.63, 8.95, 8.68], [5.18, 5.96, 5.76], [2.22, 8.62, 9.46], [6.16, 9.13, 9.0], [0.32, 7.45, 4.47], [5.26, 9.53, 7.48], [8.35, 4.73, 2.43], [0.24, 5.78, 9.45], [2.15, 3.42, 9.9], [7.47, 4.8, 4.1], [2.54, 0.51, 9.37]], "Co": [[1.16, 4.4, 8.46], [1.58, 6.91, 8.4], [1.39, 3.3, 6.2], [3.33, 7.19, 0.73], [3.52, 8.81, 7.08], [6.2, 4.95, 7.23], [6.67, 5.91, 2.31], [2.72, 3.18, 1.91], [9.15, 0.93, 7.93], [9.44, 8.73, 3.03], [5.14, 8.08, 5.41], [0.46, 7.87, 0.53], [7.18, 3.13, 2.47], [3.15, 3.5, 4.36], [1.43, 2.01, 8.59], [5.52, 4.52, 4.38], [1.37, 6.95, 2.67], [9.01, 5.94, 1.07], [7.09, 2.81, 4.89], [8.48, 4.65, 8.81], [6.53, 5.79, 9.72], [1.71, 8.93, 3.93], [8.04, 9.24, 9.79], [8.95, 7.1, 8.67], [8.76, 0.86, 1.91], [5.92, 7.96, 0.8], [5.68, 0.79, 5.87], [4.12, 7.9, 3.06], [4.22, 5.14, 2.39], [1.35, 9.51, 7.83], [1.22, 1.11, 2.4], [8.86, 6.34, 3.6], [6.87, 8.1, 3.43], [5.46, 7.5, 8.0], [4.1, 4.16, 6.44], [1.59, 1.25, 4.82], [3.67, 6.52, 6.91], [5.04, 1.96, 3.54], [2.17, 9.04, 1.6], [1.55, 7.42, 5.98], [3.7, 0.1, 4.6], [9.33, 1.97, 5.53], [7.87, 0.22, 4.49], [0.48, 0.33, 0.18], [6.54, 3.13, 9.89], [7.04, 6.45, 5.25], [4.19, 9.38, 9.46], [9.89, 9.28, 5.65], [3.42, 6.11, 4.54], [6.37, 1.09, 8.33], [1.65, 5.27, 0.9], [3.64, 0.89, 1.71], [9.21, 3.84, 3.91], [3.91, 2.25, 9.72], [1.11, 5.33, 4.51]], "P": [[2.02, 5.3, 6.6], [8.08, 1.55, 9.82], [1.2, 3.03, 3.68], [5.02, 3.16, 1.65], [5.74, 9.83, 3.94], [9.57, 3.1, 7.61], [5.33, 3.04, 8.08], [7.57, 1.39, 6.5], [8.04, 7.86, 1.56]], "Sc": [[3.44, 1.55, 6.98], [7.6, 8.69, 6.9], [3.98, 5.03, 9.19], [9.8, 3.2, 1.0], [6.17, 0.6, 1.4], [9.17, 5.58, 6.34]]}}, "density": {"method": "The volume that VASP's r²SCAN gave after the learned potential's quench.", "known_error": "Against 31 measured amorphous metals it was 3% high on average, and its root-mean-square error in a change was 9%.", "g_per_cm3": 6.96}}